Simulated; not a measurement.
{"formula": "Ba5Y8Mn4O21", "space_group": "I4/m", "property": "lattice thermal conductivity", "of": {"temperature_K": 600}, "method": {"name": "the phonons' Boltzmann equation with three-phonon, four-phonon and isotope scattering but none by spins, and wave-like tunnelling between branches, on forces from r²SCAN+U", "program": "The DFT code, phono3py 4.13 and FourPhonon 1.3, with our own scripts for the force constants", "known_error": "In our test of r²SCAN near 300 K on 7 crystals with such strongly damped phonons, it was typically a factor of 1.4 from the measured value, and mostly too low. None of those was a metal or a magnet, or held hydrogen."}, "notes": ["The crystal is taken as perfectly ordered, and any mixing of its elements on one kind of site, as in a solid solution, would usually lower the conductivity, and greatly if their masses differ widely.", "The conductivity is a mean over directions, for the perfect lattice as it is at 0 K, whether or not that survives to this temperature.", "The force constants were fitted to the forces in 20 randomly displaced supercells, with Born charges found by perturbation theory with PBEsol+U, on the crystal as relaxed in that, with a U of 3.9 eV on Mn.", "The strongest bonds set the cubic forces' share, which says little of a loosely held atom.", "The carriers' medians are weighted by the heat that each mode carries, and that of the free path needn't be the product of the other two. These medians follow whichever modes still carry the heat, so more scattering can raise them.", "Branches are counted from the lowest at each wavevector.", "The phonons' mesh has 126 wavevectors, and a listed mode's share of the heat is that of all its equivalent wavevectors together. The modes nearest Γ also stand for the longer waves that the mesh misses, so their shares, and those of the lowest frequencies, depend on the mesh.", "Tunnelling between branches is in the conductivity, and is left out of the shares of the heat and of the medians.", "An element's sites are numbered in the order in which the structure lists them.", "The heat capacity and the diffusivity too are the vibrations' alone.", "Wavevectors q are in the reciprocal axes of the conventional cell.", "The remaining notes are on the crystal's structure and ground state.", "In our tests on oxides of divalent Mn or Ni, the gap in r²SCAN with a U was mostly too narrow, by up to 1.8 eV.", "r²SCAN+U can choose the wrong magnetic order, or give one to a crystal that really has none."], "caution": "Some of these results are doubtful; see the notes after them.", "structure": {"cell": {"a": 13.876, "c": 5.751}, "sites": [["Ba", "2a", 0, 0, 0], ["Ba", "8h", 0.139, 0.4657, 0], ["Y", "8h", 0.1696, 0.7519, 0], ["Y", "8h", 0.3582, 0.5889, 0], ["Mn", "8h", 0.0402, 0.2492, 0], ["O", "2b", 0, 0, 0.5], ["O", "8h", 0.038, 0.6269, 0], ["O", "16i", 0.0485, 0.8222, 0.2511], ["O", "16i", 0.1489, 0.2574, 0.2507]], "relaxed_in": "r²SCAN+U (U = 1.7 eV on Mn)", "starting_structure": "a calculated one from the Materials Project"}, "values": {"conductivity_W_per_m_K": 1.8, "conductivity_by_axis_W_per_m_K": {"a": 1.6, "b": 1.6, "c": 2.0}, "isotopically_pure_conductivity_W_per_m_K": 1.8, "conductivity_in_100_nm_grains_W_per_m_K": 1.6, "conductivity_by_axis_within_one_100_nm_grain_W_per_m_K": {"a": 1.4, "b": 1.4, "c": 1.9}, "frequency_below_which_heat_is_carried_in_100_nm_grains_cm-1": {"50%": 53, "90%": 276}, "percent_of_heat_by_the_lowest_three_branches_in_100_nm_grains": 63, "lattice_thermal_diffusivity_mm2_per_s": 0.65, "isochoric_heat_capacity_MJ_per_m3_K": 2.72, "heat_carriers": {"median_free_path_nm": 18, "median_speed_km_per_s": 2.8, "median_lifetime_ps": 4.7, "percent_of_heat_capacity_that_carries_half_the_heat": 0.36}, "frequency_below_which_heat_is_carried_cm-1": {"50%": 47, "90%": 225}, "percent_of_heat_by_frequency_cm-1": {"0 to 50": 54, "50 to 100": 24, "100 to 150": 8, "150 to 200": 3, "200 to 250": 2, "250 to 300": 2, "300 to 350": 3, "over 350": 4}, "percent_of_heat_by_branch": {"1": 23, "2": 25, "3": 22, "4": 4, "5": 2, "6": 1, "7 to 114": 24}, "modes_that_carry_the_most_heat": [{"branch": 3, "at": "q = (1/3, 0, 0)", "equivalent_wavevectors": 4, "frequency_cm-1": 47, "speed_km_per_s": 5.5, "lifetime_ps": 9.7, "percent_of_heat": 13.2}, {"branch": 2, "at": "q = (1/3, 0, 1/7)", "equivalent_wavevectors": 8, "frequency_cm-1": 41, "speed_km_per_s": 3.2, "lifetime_ps": 7.9, "percent_of_heat": 6.2}, {"branch": 1, "at": "q = (1/3, 0, 0)", "equivalent_wavevectors": 4, "frequency_cm-1": 22, "speed_km_per_s": 2.8, "lifetime_ps": 14, "percent_of_heat": 4.8}, {"branch": 2, "at": "q = (1/3, 0, 0)", "equivalent_wavevectors": 4, "frequency_cm-1": 24, "speed_km_per_s": 3.0, "lifetime_ps": 12, "percent_of_heat": 4.7}, {"branch": 2, "at": "q = (1/3, 1/3, 0)", "equivalent_wavevectors": 4, "frequency_cm-1": 38, "speed_km_per_s": 3.1, "lifetime_ps": 12, "percent_of_heat": 4.4}, {"branch": 1, "at": "q = (1/3, 0, 1/7)", "equivalent_wavevectors": 8, "frequency_cm-1": 33, "speed_km_per_s": 2.8, "lifetime_ps": 7.1, "percent_of_heat": 4.1}, {"branch": 1, "at": "q = (1/3, 1/3, 1/7)", "equivalent_wavevectors": 8, "frequency_cm-1": 44, "speed_km_per_s": 2.9, "lifetime_ps": 6.8, "percent_of_heat": 3.9}, {"branch": 3, "at": "q = (0, 0, 1/7)", "equivalent_wavevectors": 2, "frequency_cm-1": 54, "speed_km_per_s": 5.7, "lifetime_ps": 4.8, "percent_of_heat": 3.6}], "heat_capacity_weighted_anharmonic_linewidth_percent_of_frequency": 6.5, "cubic_forces_at_classical_thermal_displacements_percent_of_harmonic": 20, "four_phonon_percent_of_heat_carrying_phonons_scattering": 12, "tunnelling_percent_of_conductivity": 45}, "ground_state": {"method": "r²SCAN+U", "program": "dft", "energy_above_hull_meV_per_atom": 0, "magnetic_order": "antiferromagnetic"}, "notes_on_the_results": {"notes": ["The forces are those of the antiferromagnetic state that was calculated, at 0 K. Its spins then have less symmetry than the crystal, so the fit averages the force constants over their domains, and misses the harmonic forces by 0.3%. Heat that the spins carry is left out, and so is their scattering of phonons. That scattering would lower the lattice's part, above all where the spins are disordered. In our test at 300 K, MnF₂, MnO and MnTe, and NiO and Fe₂O₃ with a U, came out at 0.7 to 1.4 times their measured conductivities, but Cr₂O₃ at 3.4 times.", "The conductivity would be 8% higher without four-phonon scattering, and unchanged in the relaxation-time approximation.", "Our own correction for the longest sound waves, which phono3py's mesh samples poorly, gives 12% of the conductivity.", "The grains' walls are taken to scatter every phonon. The conductivity in grains includes 0.80 W/(m K) of tunnelling, which was calculated again with the walls' scattering added to the modes' widths. The values by axis within one grain include tunnelling.", "Tunnelling isn't calculated again for the mean values without four-phonon scattering and with one isotope of each element, but is held at 0.80 W/(m K).", "By the fitted force constants, the lowest optical mode at Γ is 69 cm⁻¹, moving the atoms mostly perpendicular to c, with 91% of its kinetic energy on Ba (91% on Ba2); and the lowest mode of the waves that double the cell, at q = (1/2, 1/2, 0), is 43 cm⁻¹, moving the atoms mostly along c, with 41% of its kinetic energy on Y (23% on Y2 and 18% on Y1), 29% on Ba (17% on Ba2 and 12% on Ba1), 18% on O and 12% on Mn. A mode can be low because its atoms are heavy, so these shares needn't show which atom is held most loosely.", "At 600 K its phonons are strongly damped. Heat then also shifts their frequencies, which is left out, and can change the value by a third or more.", "A separate calculation of its harmonic spectrum, by frozen waves, found no imaginary mode at its own wavevectors.", "The remaining notes are on the crystal's structure and ground state.", "In rougher runs, whose k-points may differ, another magnetic order lies only 2.0 meV per Mn above the one that is given, and has a gap in r²SCAN+U that is about 0.3 eV narrower."]}, "run_times": {"this_property": ["Drawing of randomly displaced supercells: 7 s on 4 vCPUs (AMD EPYC).", "r²SCAN+U single point, 22 runs (spin-polarised): from 61 s (228 atoms, 2 k-points) to 5.0 min (380 atoms, 2 k-points) on 16 vCPUs, summing to 50 min.", "r²SCAN+U single point, 2 runs (spin-polarised): 5 s (228 atoms, 2 k-points) and 6 s (380 atoms, 1 k-point) on one H100 GPU.", "PBEsol+U single point, 2 runs (76 atoms, spin-polarised): 55 s (12 k-points) and 1.8 min (48 k-points) on 16 vCPUs (AMD EPYC).", "PBEsol+U relaxation (76 atoms, 12 k-points, spin-polarised, 6 steps): 73 s on 16 vCPUs (AMD EPYC).", "PBEsol+U single point with band energies, 2 runs (76 atoms, 48 k-points, spin-polarised): 4.0 min (bands at 41 k-points) and 5.2 min (bands at 53 k-points) on 16 vCPUs (AMD EPYC).", "PBEsol+U DFPT permittivity and Born charges with their ground state (76 atoms, 18 k-points, further k-points of its own for the field's response, spin-polarised): 9.4 min on 16 vCPUs (AMD EPYC).", "phono3py and FourPhonon, phonon Boltzmann transport with three-phonon scattering and randomly sampled four-phonon processes, after a fit of force constants to given forces (38 atoms, 126 three-phonon q-points): 5.0 min on 16 vCPUs (AMD EPYC).", "Together these used 21 vCPU-hours and 11 s of an H100."]}}